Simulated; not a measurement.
{"formula": "RbNI", "space_group": "P2_1/c", "property": "orbital make-up of the electronic states", "method": {"name": "r²SCAN+rVV10, with Löwdin's projections of the states", "program": "our DFT code", "known_error": "In our tests on 61 crystals, our DFT code and VASP agreed within 0.05 eV on a centre and 1 point on a share nine times in ten, but another choice of orbitals often changes a share by 10 to 60% of itself, and typically moves a centre by 0.1 eV, or by 0.3 for an early metal's d and 0.7 for a metal's p."}, "notes": ["Our DFT code projects the states on free atoms' orbitals, made orthogonal by Löwdin's method, and our own script averages over energy, so counts and shares are approximate.", "A shell's centre is the mean energy of the middle 80% of its filled states, over all its element's atoms, and its marks are the means around their 10% and 90% points. Its count includes its share of the bonds, so a formally empty shell has one too.", "What a shell has below the lowest energy that is counted, as in the 2s bands of N, O and F, is left out, so its count can be short.", "Energies are from the valence-band top, and states are counted down to −12 eV, or −17 for Rb 4p. A shell may have gaps between its marks, so its centre is a mean and needn't be a level. Weight in a distant band can pull a mark far out, and the centre too.", "The shares of the highest filled and the lowest empty state are means over any states that are degenerate with them. Those within 0.3 eV can differ, since a flatter band nearby can outweigh that state.", "The rest of the states lies in shells that aren't named, such as most elements' outer s, or in no orbital, as between the atoms. Most metals' empty p shells aren't projected on, so their neighbours' counts and shares take in part of that weight.", "These states are calculated without spin–orbit coupling, which would split I 5p and Rb 4p.", "The remaining notes are on the crystal's structure and ground state.", "The gap in r²SCAN+rVV10 is typically 20 to 30% too narrow, by our tests.", "With spin–orbit coupling a gap in r²SCAN+rVV10 is usually too narrow, so it needn't be nearer the real one than the gap without."], "values": {"filled_shells": {"Rb 4p": {"electrons_per_atom": 6.0, "centre_eV": -9.5, "lower_mark_eV": -9.7, "upper_mark_eV": -9.3}, "N 2p": {"electrons_per_atom": 3.0, "centre_eV": -6.35, "lower_mark_eV": -8.1, "upper_mark_eV": -5.3}, "I 5p": {"electrons_per_atom": 5.8, "centre_eV": -0.36, "lower_mark_eV": -0.7, "upper_mark_eV": -0.2}}, "shares_within_0.3_eV_of_the_valence_band_top_percent": {"I 5p": 98, "the rest": 2}, "shares_within_0.3_eV_of_the_conduction_band_bottom_percent": {"N 2p": 93, "the rest": 6}, "shares_of_the_highest_filled_state_percent": {"I 5p": 99, "the rest": 1}, "shares_of_the_lowest_empty_state_percent": {"N 2p": 92, "the rest": 8}}, "structure": {"cell": {"a": 10.659, "b": 5.149, "c": 10.143, "beta": 103.79}, "sites": [["Rb", "4e", 0.1659, 0.2473, 0.4166], ["N", "4e", 0.456, 0.0587, 0.989], ["I", "4e", 0.1861, 0.75, 0.1717]], "relaxed_in": "r²SCAN+rVV10", "starting_structure": "a calculated one from the Alexandria database"}, "ground_state": {"method": "r²SCAN+rVV10", "program": "our DFT code", "energy_above_hull_meV_per_atom": 49, "magnetic_order": "none"}, "notes_on_the_results": {"notes": ["The highest energy at which Rb 4p holds most of the states is −9.22 eV, and the next band begins 0.55 eV above that."]}, "run_times": {"this_property": ["Our DFT code, r²SCAN+rVV10 single point with density of states (12 atoms, 45 k-points, 396-point k-mesh for the density of states): 59 s on 16 vCPUs (Intel Xeon)."]}}